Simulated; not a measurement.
{"formula": "BaSrCaMgSi2O8", "space_group": "P3m1", "property": "surface energy and band edges", "of": {"face": "(1 0 -1 0)", "terminations": ["half a plane of BaMg, with 2 O at 0.83 Å and SrSiO at 1.58 Å beneath it as cut", "half a plane of BaMg, with 2 O at 0.83 Å and CaSiO2 at 1.60 Å beneath it as cut"]}, "method": {"name": "r²SCAN on a slab", "program": "dft"}, "notes": ["The cut leaves half of one plane on each side, and a face that ends in a whole plane can have very different values.", "The cut breaks 15.9 Ba–O (2.77 to 3.15 Å), 7.9 Mg–O (2.06 Å), 5.3 Ca–O (2.73 Å) and 5.3 Sr–O (2.74 Å) bonds per nm², for the two new faces together.", "The slab's two sides differ, so its energy and stress are their means, and any pair of numbers is in the order of the terminations.", "The slab is bare and stoichiometric. A learned potential (PET-OMat) chose its cut and starting positions, from which r²SCAN relaxed it, with its middle held.", "The remaining notes are on the crystal's structure and ground state.", "The gap in r²SCAN is typically 20 to 30% too narrow, by our tests."], "caution": "Some of these results are doubtful; see the notes after them.", "structure": {"cell": {"a": 5.463, "c": 6.908}, "sites": [["Ba", "1a", 0, 0, 0], ["Sr", "1b", "1/3", "2/3", 0.3441], ["Ca", "1c", "2/3", "1/3", 0.6645], ["Mg", "1a", 0, 0, 0.5009], ["Si", "1b", "1/3", "2/3", 0.7739], ["Si", "1c", "2/3", "1/3", 0.2262], ["O", "1b", "1/3", "2/3", 0.0046], ["O", "1c", "2/3", "1/3", 0.9923], ["O", "3d", 0.1747, 0.8253, 0.6783], ["O", "3d", 0.8247, 0.1753, 0.3231]], "relaxed_in": "r²SCAN", "starting_structure": "a calculated one from the Materials Project", "slab": {"atoms": 140, "thickness_A": 23.7, "surface_cell": {"a": 6.91, "b": 10.93, "gamma": 90.0}}}, "values": {"mean_surface_energy_J_per_m2": null, "ionisation_energy_eV": null, "electron_affinity_eV": null}, "ground_state": {"method": "r²SCAN", "program": "dft", "energy_above_hull_meV_per_atom": 14, "magnetic_order": "none"}, "notes_on_the_results": {"notes": ["More than 3.5 Å below the face, neighbouring atoms move 0.5 Å against each other as the slab relaxes, so it may no longer be a piece of this crystal. So its figures are unreliable, and none is given as a value."], "on_the_method": {"known_error": "None applies, since it gives no value."}}, "run_times": {"this_property": ["The learned potential PET-OMat, first guess at the structure, which DFT may not use (14 atoms): 9 s on 4 vCPUs (AMD EPYC).", "The learned potential PET-OMat, screening and relaxations of candidate slabs, 4 runs (at most 128 atoms): from 2.9 min (1 face) to 9.8 min (12 faces) on 16 vCPUs, summing to 21 min.", "r²SCAN relaxation in a fixed cell, 6 runs (cell with vacuum): from 23 s (56 atoms, 6 k-points, 7 steps) to 2.0 min (140 atoms, 6 k-points, 8 steps) on 16 vCPUs, summing to 6.1 min.", "r²SCAN single point, 12 runs: from 20 s (84 atoms, 4 k-points, cell with vacuum) to 17 min (140 atoms, 35 k-points, cell with vacuum) on 16 vCPUs, summing to 33 min.", "r²SCAN single point, 5 runs: from 17 s (14 atoms, 81 k-points) to 63 s (28 atoms, 48 k-points) on 4 vCPUs (Intel Xeon), summing to 3.5 min.", "r²SCAN single point with band energies, 3 runs (bands at 17 k-points, cell with vacuum): from 3.5 min (84 atoms, 9 k-points) to 10 min (140 atoms, 6 k-points) on 16 vCPUs (Intel Xeon), summing to 21 min.", "r²SCAN single point with band energies (14 atoms, 36 k-points, bands at 1 k-point): 12 s on 4 vCPUs (Intel Xeon).", "HSE06 single point with band energies (14 atoms, 36 k-points, bands at 1 k-point): 23 s on 16 vCPUs (Intel Xeon).", "HSE06 single point, 2 runs (4 k-points, cell with vacuum): 1.7 min (84 atoms) and 1.8 min (56 atoms) on 16 vCPUs.", "Together these used 23 vCPU-hours.", "These runs were for 4 cuts of its faces together."]}}